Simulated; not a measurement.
{"film": "amorphous In–Ga oxide (In:Ga = 2:1)", "defect": "one or two trapped holes", "series": "Trapped holes in amorphous In–Ga oxide (In:Ga = 2:1), from site to site", "method": "Plane-wave PAW DFT in our DFT code, at the one k-point (¼, ¼, ¼) and at the film's own fixed lattice. r²SCAN found the structures, with the middle of a smooth cutoff at 330 eV in the searches and then at 540 eV. HSE06, DD-PBE0 and HISS are single points at those structures, at 510 eV. DD-PBE0 has 1/ε∞ = 0.259 of exact exchange, by the film's calculated ε∞, and HISS is a double range-separated hybrid. An even number of electrons was relaxed without spin, and then tested for a lower magnetic state in r²SCAN, but not in the hybrids. \"HSE06, relaxed\" is no single point, but has each structure converged again in HSE06. At each charge DFT relaxed starting structures about the site. Where a first round of those gave a form of the wanted sort, with an even number of electrons, a learned potential proposed more. The lowest form of that sort was taken, which needn't be the lowest in the cell. Where hops were searched, it then settled, step by step, into any lower minimum that it reaches with its charge kept, either over less than 0.2 eV or, if that minimum is no hop away, by a way no higher than its lowest hop. The film wasn't annealed about it. No atom comes or goes, and charge 0 is the perfect film. At +2 two O are bonded, as a peroxide. The first starts lay within about 3.5 Å of the chosen O, and were followed wherever they relaxed to. At +1 one hole is trapped, within 4.2 Å of the chosen O, and may lie on other atoms. A single hole counts as trapped if two atoms have at least 0.45 of its spin in r²SCAN, by Hirshfeld's moments. r²SCAN tends to spread a hole, and to distort the film too little about it. It may find none where a hybrid would, and the hybrids' single points may bind one too weakly. That, or a missed form, would make the correlation energy U too low. So a hole was also relaxed in HSE06 directly, with the metals pushed back from one O near the defect, and the spin set there. It began from r²SCAN's lowest minimum, or from the form with no hole, and r²SCAN's starts may include its result. In \"HSE06, relaxed\", levels and comparisons between sites take the lower of the two forms, unless that hole went over 4.2 Å away. Where it's over 0.1 eV the lower, those comparisons leave out the other methods' values that involve this charge, as a film's means always do. They leave out those values in every method where HSE06's hole didn't stay at the defect, and r²SCAN's lies over 0.2 eV above one that spread or went elsewhere. A formation energy has the Fermi level at the same method's conduction edge and has Kumagai and Oba's correction for a charge's images. A level (q/q′) is the Fermi level at which those charges' lowest forms tie. Unless they say otherwise, levels are counted from the same method's conduction edge in the perfect cell, with its atoms at rest, so a positive one is in the band. The valence edge is that cell's highest filled level, and a level under it means that the holes would rather be in the band. Two charges' forms may lie at different places, and what is calculated from both then includes the energy of that move. The edges are from a 2×2×2 mesh through Γ. Electrons that spread over more than a quarter of the atoms are the band's, and give no value. Atoms' charges and spins, lengths and harmonic wavenumbers are r²SCAN's, the last with all but the defect's own atoms held. A free energy adds the ideal gases, those atoms' modes and an O₂'s spin states, less the chosen O's three modes for each O of the film that those atoms include or replace, and no other change in the film's vibrations or edges. To see whether the glass itself had relaxed, each of r²SCAN's forms was undone and relaxed, which can miss a gain. A form one hop away wasn't, and may include one. It's the end of a hop that was recorded, and others may end lower. In, Ga and Zn count as bonded to O, F or N within 2.65, 2.35 and 2.5 Å, and to Cl within 0.35 more. Two anions are bonded within 2.1 Å, or 2.3 with Cl. A metal's count of O leaves out an added O₂. Its bond to O is broken or made if it passes that length by 0.15 Å on both sides. Coordinates are in Å from the middle of the defect's anions, or from the O that has most of a lone hole, as are a form's distances to the chosen site and to other forms. The film's change leaves out any atom that is added or taken out, with its bonds.", "film's_making": "The film is modelled by 8 cubic, periodic and stoichiometric cells of 180 atoms, with no surface and no hydrogen of their own. A learned potential cooled each from a melt, at 10 K/ps from 1,900 to 700 K, at no pressure. r²SCAN relaxed the cells to zero pressure, though a cube keeps a shear stress of about 1 GPa, and aged them: it put a vacancy (neutral, and +2) or a proton at each O, or a hydride beside each metal atom, relaxed, undid that and relaxed again, and kept any form that was over 0.04 eV lower with no O–O or metal–metal bond. A wider search can still find lower ones. A sputtered or ALD film isn't made so, and its structure may differ.", "known_errors": "At 30 sites of ten such defects in three compositions, r²SCAN's search was repeated with up to twice the starts and other random shakes. Of their 55 forms, 51 kept their energy within 0.05 eV. The other four differed by 0.3 to 0.5 eV (20 to 35% of r²SCAN's mean gap), two each way, so a search can miss a lower form. In cells four times as large, relaxed again in r²SCAN at the lower cutoff and with no new search, 55 formation energies moved by 0.13 eV, and 39 levels by 0.12 (root mean squares; both about 9% of that gap). Those of charged added O, of two holes and of two trapped electrons moved by up to 0.5. One lone hole spread further there. At the same structures, 16 r²SCAN levels differed in VASP by 0.04 eV, and 47 formation energies by 0.08 (root mean squares; 3 and 6% of that gap). From each method's conduction edge, 27 two-electron levels of added O, and of N, F or Cl in an O's place, lay on average 0.60 eV higher in r²SCAN than in the RPA with G₀W₀'s edge, and 0.42 higher in HSE06 (20 and 14% of G₀W₀'s gap). DD-PBE0's and HISS's differed from the RPA's by 2 and 4% of it (root mean squares).", "lab_check": "No energy or level of this defect in an amorphous film was compared with a measurement, so those and their trends with composition are unchecked. We found no sound measured energy of a peroxide of In, Ga or Zn. In crystals, the enthalpies of making Li₂O₂, SrO₂ and BaO₂ from their metals' oxides and O₂ were compared with measured ones, at 298 K and with r²SCAN's harmonic modes. HSE06's were too high by 0.29 eV for each added O (a root mean square; 49% of their size), which misses our bar of 0.2 eV, DD-PBE0's by 49%, HISS's by 41% and r²SCAN's by 27%. HSE06's changes between metals were off by 17% of the measured changes, within our bar of 50%. In crystalline β-Ga₂O₃ a spin resonance is put down to a hole that traps itself on one O, though that is disputed. r²SCAN's search found none there, which is a miss. HSE06's direct relaxation was added after that, and so doesn't count, but traps one, with its level 0.14 eV (3% of the gap) over the valence edge. HSE06's gap of amorphous InGaZnO₄ is 21% under measured ones, and DD-PBE0's and HISS's are 8 to 9% over.", "cell": {"atoms": "In48 Ga24 O108", "side_Å": 13.11, "film's_density_g/cm³": 6.44}, "site": "cell 8, site 87, an O that was chosen for having the largest share of its cell's highest filled level in r²SCAN", "that_O_in_the_perfect_film": {"its_metals_(and_how_many_O_each_has)": "Ga at 1.88 Å (5 O), In at 2.09 Å (6 O), In at 2.55 Å (7 O)", "Bader_charge_e": -1.29, "electron's_potential_energy_over_the_mean_at_O_eV": 0.8, "atoms_within_3.5_Å_of_it_xyz": "O 0.00 0.00 0.00; Ga 0.51 -0.95 1.54; In 1.10 0.94 -1.50; In -1.98 0.13 -1.60; O -0.62 -1.57 -2.13; O -2.66 -0.75 0.22; O -0.75 -0.06 2.67; In -2.22 1.05 1.36; O 2.18 0.24 1.78; In -1.43 -2.52 -0.47; O -0.65 1.37 -2.57; O -0.54 -2.65 1.37; O -2.10 2.15 -0.48; O 2.97 1.43 -0.70; O -0.53 2.60 2.13; O 2.03 -2.75 -0.34"}, "cell's_gap_eV": {"r²SCAN": 1.36, "HSE06": 2.33, "DD-PBE0": 3.1, "HISS": 3.3, "HSE06, relaxed": 2.37}, "calculated_static_permittivity_in_the_correction": 14.8, "charges": [{"charge": "+2", "starting_structures": "50, of which 1 shared their charge with a band, or had no bond to hold it", "it_is": "a peroxide ion", "bonds": ["O–O at 1.495 Å"], "its_anions": [{"atom": "O", "its_metals_(and_how_many_O_each_has)": "Ga at 1.92 Å (4 O), In at 2.37 Å (6 O)", "Bader_charge_e": -0.71}, {"atom": "O", "its_metals_(and_how_many_O_each_has)": "Ga at 1.91 Å (5 O)", "Bader_charge_e": -0.73}], "from_the_chosen_site_Å": 1.79, "film's_change": {"furthest_move": "O by 1.21 Å", "move_over_0.5_Å": "2 O", "bonds_broken": "1 In–O"}, "atoms_within_3.5_Å_xyz": "O -0.32 -0.39 -0.55; O 0.32 0.39 0.55; Ga -1.13 -1.56 0.74; Ga 1.86 1.48 0.24; O 1.62 1.21 -1.75; In -0.19 0.71 -2.65; O 0.32 -2.12 1.74; O -2.25 -0.37 1.62; In 1.31 -0.50 2.87; O -1.98 2.33 1.07; In 1.84 -2.70 0.25; Ga -1.73 1.17 2.57; O 2.25 1.36 2.08; O 0.64 -3.14 -1.40; O 1.27 3.24 0.29", "its_own_atoms'_wavenumbers_cm⁻¹": [860, 565, 465, 243, 194, 168], "formation_energy_eV": {"r²SCAN": 2.07, "HSE06": 2.29, "DD-PBE0": 2.97, "HISS": 3.19, "HSE06, relaxed": 2.28}, "of_which_the_images'_correction_in_r²SCAN_eV": 0.37}, {"charge": "+1", "starting_structures": "11", "atoms_with_at_least_0.1_of_the_hole's_spin": [{"atom": "O", "its_metals_(and_how_many_O_each_has)": "Ga at 1.95 Å (5 O), In at 2.17 Å (6 O)", "Bader_charge_e": -0.91, "spin": 0.64}, {"atom": "O", "its_metals_(and_how_many_O_each_has)": "In at 2.10 Å (5 O), In at 2.17 Å (5 O), In at 2.21 Å (6 O)", "Bader_charge_e": -1.17, "spin": 0.19, "from_the_first_Å": 2.45}], "from_the_chosen_site_Å": 0.3, "film's_change": {"furthest_move": "O by 0.30 Å"}, "atoms_within_3.5_Å_xyz": "O 0.00 0.00 0.00; Ga 0.29 -0.90 1.70; In 0.95 1.17 -1.57; O -0.84 -1.31 -1.89; O 1.85 0.41 1.86; In -2.28 0.32 -1.48; O -0.99 0.08 2.71; O -2.83 -0.58 0.35; In -1.71 -2.40 -0.32; O -0.74 -2.53 1.48; O -0.92 1.54 -2.45; O 1.82 -2.60 -0.22; In -2.53 1.23 1.51; O 2.74 1.58 -0.60; O -2.37 2.29 -0.35; O 2.40 -0.49 -2.31", "formation_energy_eV": {"r²SCAN": 1.21, "HSE06": 1.51, "DD-PBE0": 1.85, "HISS": 1.95, "HSE06, relaxed": 1.52}, "of_which_the_images'_correction_in_r²SCAN_eV": 0.1, "the_hole_as_it_relaxed_in_HSE06_directly,_with_that_method's_lengths_and_spins": {"atoms_with_at_least_0.1_of_the_hole's_spin": [{"atom": "O", "its_metals_(and_how_many_O_each_has)": "Ga at 1.96 Å (5 O), In at 2.19 Å (6 O)", "spin": 0.78}, {"atom": "O", "its_metals_(and_how_many_O_each_has)": "In at 2.08 Å (5 O), In at 2.15 Å (5 O), In at 2.19 Å (6 O)", "spin": 0.1, "from_the_first_Å": 2.53}], "from_the_chosen_site_Å": 0.36, "from_the_other_charges'_forms_Å": {"+2": 1.6}, "film's_change": {"furthest_move": "O by 0.36 Å"}, "formation_energy_eV": {"HSE06, relaxed": 1.52}}}], "between_the_charges'_forms_in_r²SCAN_Å": {"+2 and +1": 1.7}, "levels_from_the_conduction_edge_eV": {"(+2/0)": {"r²SCAN": -1.04, "HSE06": -1.14, "DD-PBE0": -1.48, "HISS": -1.59, "HSE06, relaxed": -1.14}, "(+2/+1)": {"r²SCAN": -0.87, "HSE06": -0.78, "DD-PBE0": -1.12, "HISS": -1.24, "HSE06, relaxed": -0.75}, "(+1/0)": {"r²SCAN": -1.21, "HSE06": -1.51, "DD-PBE0": -1.85, "HISS": -1.95, "HSE06, relaxed": -1.52}}, "those_levels_over_the_valence_edge_eV": {"(+2/0)": {"r²SCAN": 0.32, "HSE06": 1.18, "DD-PBE0": 1.62, "HISS": 1.7, "HSE06, relaxed": 1.23}, "(+2/+1)": {"r²SCAN": 0.49, "HSE06": 1.54, "DD-PBE0": 1.98, "HISS": 2.06, "HSE06, relaxed": 1.61}, "(+1/0)": {"r²SCAN": 0.15, "HSE06": 0.82, "DD-PBE0": 1.26, "HISS": 1.34, "HSE06, relaxed": 0.84}}, "correlation_energy_U,_the_second_electron's_level_less_the_first's_eV": {"r²SCAN": -0.34, "HSE06": -0.72, "DD-PBE0": -0.73, "HISS": -0.72, "HSE06, relaxed": -0.77}, "note_on_the_runs": "A run of rough relaxations has up to four, with the time of all and the steps of the longest.", "run_times": ["rough r²SCAN relaxations of a search, in our DFT code, 26 runs (180 atoms): 110 to 1,905 s each on 4 vCPUs (AMD EPYC, Intel Xeon).", "relaxations with a learned potential, and not DFT (180 atoms): 7 s on one shared H100.", "r²SCAN relaxation and single point, in our DFT code, 3 runs (180 atoms): 176 to 284 s each on 8 vCPUs (AMD EPYC).", "single points in HSE06, DD-PBE0, HISS, with the search for lower states, in our DFT code, 2 runs (180 atoms): 39 to 137 s each on one H100.", "HSE06 relaxation and single point, in our DFT code, 3 runs (180 atoms): 27 to 66 s each on one H100.", "r²SCAN force constants by finite differences, in our DFT code, 2 runs (180 atoms): 238 to 394 s each on 8 vCPUs (AMD EPYC).", "rough r²SCAN relaxations of a search, in our DFT code (180 atoms): 48 s on 8 vCPUs (AMD EPYC).", "single points in HSE06, DD-PBE0, HISS, with the search for lower states, in our DFT code (180 atoms): 38 s on one H200.", "HSE06 relaxation and single point, in our DFT code (180 atoms): 20 s on one H200.", "single points in r²SCAN, HSE06, DD-PBE0, HISS, with the search for lower states, in our DFT code (180 atoms): 149 s on one H200.", "single points in HSE06, with the search for lower states, in our DFT code (180 atoms): 36 s on one H200."]}